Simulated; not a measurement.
{"material": "amorphous Sb₉Se₉₁", "family": "infrared chalcogenide glasses", "design": {"base": "Se", "second": "Sb", "second_percent": 9, "third": null, "third_percent": 0, "fourth": null, "fourth_percent": 0}, "nominal_atomic_percent": {"Sb": 9.0, "Se": 91.0}, "method": "A learned potential (a NEP) made 4 melts of about 101 atoms at 1400 K. The DFT code then cooled them on r²SCAN+rVV10's own forces, from 1200 to 300 K at 14 K/ps under 0.3 GPa, at Γ, with large-core PAW datasets, a cutoff of 300 eV, a smearing of 0.15 eV, steps of 10 fs and a loose convergence of the electrons. It then relaxed the atoms and the volume at 0 K, with its usual datasets. The load was chosen to bring six trial glasses near their measured densities when a learned potential cooled them. So fast a quench leaves more disorder than a real glass has, and the composition may really crystallise or unmix. The DFT code calculated the cells in r²SCAN+rVV10 at Γ, without spin. A cell counts as relaxed if no force is over 0.15 eV/Å. A learned potential proposes how the ions follow a strain or a field, and directions in which it slides are pinned. That can leave one cell's modulus a fifth too high. The moduli are Voigt's averages, an upper bound. Neighbours are counted within 0.4 Å of the sum of their covalent radii but not across four-membered rings, and their means are over the atoms. The mean bond length averages each kind of bond's median. The formation energy is from the elements' crystals, in the same build and at the same cutoff but on their own k-meshes, with no correction. The electrons' responses are plain r²SCAN's. ε∞ and the Born charges are by perturbation theory, on a shifted 2×2×2 mesh. The spectrum is the DFT code's, of independent electrons on a 2×2×2 mesh, with the empty bands raised by HSE06's shift. Tauc's line is fitted where α is 100,000 to 400,000 per cm. The index is at 1550 nm, from that spectrum alone. The index leaves out the defects' absorption, below the Tauc gap or under 0.25 eV in r²SCAN. From that cut up to the foot of the range of Tauc's fit, or to 0.2 eV above the cut if that is higher, ε₂ is capped by a curve of Tauc's form, (1 − cut/E)², which is scaled to meet the spectrum there, so that ε₂ falls to zero with no step. That shape is a choice. The index's standard error holds the cut and the cap still. A nearly gapless cell's index can be a fifth from the others'. In plain r²SCAN the mean gap of the cells is 0.99 eV at Γ, but 0.94 eV on the spectrum's mesh, so a gap at Γ can overstate a cell's band gap.", "check_against_measurements": "None of these values has been checked against measurements.", "density_g_per_cm3": {"mean": 4.365, "standard_error": 0.041, "cells": 4}, "youngs_modulus_gpa": null, "refractive_index": {"mean": 2.653, "standard_error": 0.033, "cells": 4}, "static_dielectric_constant": {"mean": 9.088, "standard_error": 0.431, "cells": 4}, "tauc_gap_ev": {"mean": 1.52, "standard_error": 0.036, "cells": 4}, "mean_coordination": {"mean": 2.094, "standard_error": 0.008, "cells": 4}, "mean_bond_length_angstrom": {"mean": 2.42, "standard_error": 0.004, "cells": 4}, "formation_energy_ev_per_atom": {"mean": 0.025, "standard_error": 0.001, "cells": 4}, "reuss_lower_bound_on_youngs_modulus_gpa": null, "neighbours": {"Sb": {"Se": {"number": 3.083, "median_distance_angstrom": 2.611}}, "Se": {"Sb": {"number": 0.302, "median_distance_angstrom": 2.611}, "Se": {"number": 1.695, "median_distance_angstrom": 2.352}}}, "spectrum": {"note": "Near and below the gap it includes the defect states that so fast a quench leaves. There one cell's transition can dominate, and so coarse a mesh can exaggerate it.", "photon_energy_ev": [0.5, 1.0, 1.5, 2.0, 2.5, 3.0, 3.5, 4.0, 4.5], "epsilon_2": [0.0, 0.014, 0.324, 1.429, 4.302, 6.534, 7.936, 8.641, 8.363]}, "each_cells_hse06_gap_between_levels_at_gamma_ev": [1.91, 0.949, 1.02, 1.882], "hse06_shift_of_the_spectrum_ev": 0.543, "each_cells_refractive_index": [2.644, 2.735, 2.657, 2.572], "notes_on_the_results": {"why_null": "Values of youngs_modulus_gpa and reuss_lower_bound_on_youngs_modulus_gpa that aren't known to be sound are left out.", "remarks": ["HSE06's highest filled and lowest empty levels at Γ may be a defect's.", "HSE06's shift is how much further apart it puts the six levels on each side of the gap, on average, than r²SCAN does.", "Tauc's line is fitted to the cells' mean r²SCAN spectrum of independent electrons, raised by HSE06's shift, where α is 100,000 to 400,000 cm⁻¹.", "The cells that have a spectrum have a mean density of 4.365 g/cm³.", "The index depends on the place and the shape of its cut. With a linear ramp from 0.2 eV below the cut to 0.2 eV above it, in place of the cap, it would be 2.657."]}, "run_times": ["melt and quench on a learned NEP in LAMMPS, and an anneal on PET-MAD-S 1.6, of which only 4 hot melts are used here, 6 runs (97 to 104 atoms): 864 to 1,100 s each on 4 vCPUs (AMD EPYC, Intel Xeon).", "r²SCAN+rVV10 dynamics in the DFT code, for one of a quench's four stages, 16 runs (98 to 104 atoms): 163 to 216 s each on one H100.", "r²SCAN+rVV10 relaxation, 4 runs (98 to 104 atoms): 217 to 299 s each on 8 vCPUs (AMD EPYC, Intel Xeon).", "r²SCAN optical spectrum and HSE06 levels in the DFT code, 4 runs (98 to 104 atoms): 123 to 284 s each on 16 vCPUs (AMD EPYC, Intel Xeon).", "r²SCAN+rVV10 elastic constants in the DFT code, with the ions' moves proposed by the learned potential PET-MAD-S 1.6, 4 runs (98 to 104 atoms): 201 to 417 s each on 16 vCPUs (AMD EPYC, Intel Xeon).", "r²SCAN response to a field in the DFT code, 4 runs (98 to 104 atoms): 20 to 28 s each on one H100.", "r²SCAN+rVV10 force constants in the DFT code, along moves proposed by the learned potential PET-MAD-S 1.6, 4 runs (98 to 104 atoms): 130 to 321 s each on 16 vCPUs (AMD EPYC, Intel Xeon)."]}